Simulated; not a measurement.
{"title": "Diffusion of Rh through IrO₂, by Ir vacancies", "series": ["Guests in IrO₂, on the Ir site", "Rh in conducting borides, oxides and phosphides, on a metal's site"], "method": "Plane-wave PAW DFT in our DFT code, in a neutral periodic cell of the ideal crystal, of fixed size, at 0 K, with no zero-point energy or spin–orbit coupling. The learned potentials PET-MAD-S 1.6 and PET-OMat-S 1.0 proposed starting structures, and give none of the values. r²SCAN relaxed them with quicker settings: a 2×2×2 k-mesh, a smearing of 0.2 eV, coarser grids, larger cores for a host's late metals, and plane waves that fade out around 390 eV. r²SCAN's energies are single points at those structures, on a 5×5×5 mesh (interpolated from a coarser one) with that cutoff at 570 eV and a search for lower electronic and magnetic states, and are extrapolated from a smearing of 0.1 eV to none. PBEsol, RPBE and optB86b-vdW gave single points on the coarse mesh, with spin only where r²SCAN has moments and with those structures stretched to each one's own lattice, and take r²SCAN's correction for the mesh.", "search": "As the barrier was high, each potential led a search of its own. In the one that is kept, the potential found 22 forms and tried 196 paths between them. Over both, r²SCAN made 44 relaxations, screened the saddles that could matter by single points, and made 35 climbing-image elastic bands, from bent starts. No saddle's vibrations were calculated. The search allows one vacancy, within 5.7 Å of the guest, and at most one host atom on a wrong site, so it leaves out clusters of vacancies. This is diffusion through the perfect lattice, while in a real film grain boundaries are often much faster.", "definitions": "The migration barrier is the highest saddle of the lowest path found on which the guest can travel without end, over the defect's lowest form. The pair has to travel as a whole, so the vacancy must also get round the guest, or leave it and come back. A binding energy is positive where the two attract. The activation energies are the highest saddle over the lone guest on its site, with and without the cost of making the vacancy, and hold at low temperature while few guests are paired. But where a vacancy costs less than the binding energy, most guests on these sites are paired in equilibrium, so the one with equilibrium vacancies counts from the pair, and equals the migration barrier. Clusters aren't allowed for. A guest that prefers another sort of site has to pay that difference too. A removed host atom goes to a reservoir at either of two limits. Each is where the host meets that pure element (face-centred cubic Ir; O₂ gas) or, if that comes first, where the other element's vacancies cost nothing. Each method has its own limits, which are named as in r²SCAN. These are outer bounds, which ignore antisites, the host's other compounds and any that the guest would form. A relaxation volume is by how much the defect would swell the crystal at a fixed shape (which the bulk modulus also assumes), and directions are on the conventional cell's three axes.", "known_errors": "Against measurements, the main method's activation energies with equilibrium vacancies, taken at a pure element's chemical potential or midway between the two and not at these records' narrower limits, were 51% off on average (2.25 eV, and at worst 101% too high, for Mo in MoSi₂) for 10 cases in TiC, ZrC, NbC, NiAl, MoSi₂, TiSi₂, CoSi₂ and TiN, and 9 were too high. That misses our mark for the values. The other functionals erred alike. The cell's size and the search's limits explain a part. The rest, which wasn't tested, is probably that real samples are off stoichiometry, and diffuse by clusters of defects or along boundaries. So diffusion in a real film may be many decades faster. The barrier wasn't checked apart from the other terms. In tests, a final mesh 1.6 times as dense moved 9 barriers by 0.01 eV on average (0.4% of their size, and 0.03 eV at most), and 21 vacancies' formation energies by 0.03 eV on average (1.4% of their size, and 0.13 eV at most). Cells of twice the size moved 14 barriers by 0.09 eV on average (3.0% of their size, and 0.39 eV at most), and 12 vacancies' formation energies by 0.07 eV on average (2.3% of their size, and 0.29 eV at most). VASP in our DFT code's place moved 7 barriers by 0.01 eV on average (0.3% of their size, and 0.02 eV at most), and 4 vacancies' formation energies by 0.01 eV on average (0.3% of their size, and 0.02 eV at most). The search can miss a lower path or form. Of 53 routes that a test searched again, twice as hard and with other potentials, 4 ended with a saddle or a resting form over 0.1 eV lower, and 2 with one that much higher, by up to 23% of the barrier. Binding energies are less sure in proportion. The denser mesh moved 7 of them by 0.03 eV on average (9% of their size, and 0.06 eV at most), and the larger cells moved 10 by 0.04 eV (10%, and 0.14 eV at most).", "host": {"name": "IrO₂", "structure": "rutile", "space_group": "P4_2/mnm (136)", "r²SCAN lattice constants, Å": [4.488, 4.488, 3.161], "r²SCAN bulk modulus, GPa": 305, "supercell": "144 sites, at least 12.69 Å from their images", "formation energy, eV per atom": {"r²SCAN": -0.95, "PBEsol": -0.88, "RPBE": -0.61, "optB86b-vdW": -0.95}, "r²SCAN mean Bader charges, e": {"Ir": 1.86, "O": -0.93}, "r²SCAN chemical potentials, in eV from the pure elements'": {"Ir-rich": {"Ir": 0.0, "O": -1.43}, "O-rich": {"Ir": -2.86, "O": 0.0}}}, "values": {"migration barrier, eV": {"r²SCAN": 4.59, "PBEsol": 4.51, "RPBE": 3.91, "optB86b-vdW": 4.37}, "vacancy's formation energy, eV": {"against pure Ir": {"r²SCAN": 3.88, "PBEsol": 2.99, "RPBE": 2.2, "optB86b-vdW": 3.08}, "Ir-rich": {"r²SCAN": 3.88, "PBEsol": 2.99, "RPBE": 2.2, "optB86b-vdW": 3.08}, "O-rich": {"r²SCAN": 1.02, "PBEsol": 0.34, "RPBE": 0.38, "optB86b-vdW": 0.24}}, "activation energy with equilibrium vacancies, eV": {"Ir-rich": {"r²SCAN": 8.46, "PBEsol": 7.49, "RPBE": 6.1, "optB86b-vdW": 7.44}, "O-rich": {"r²SCAN": 5.61, "PBEsol": 4.83, "RPBE": 4.28, "optB86b-vdW": 4.61}}, "binding energy of the lowest pair, eV": {"r²SCAN": 0.01, "PBEsol": 0.01, "RPBE": 0.01, "optB86b-vdW": 0.01}, "activation energy at a fixed concentration of vacancies, eV": {"r²SCAN": 4.58, "PBEsol": 4.5, "RPBE": 3.9, "optB86b-vdW": 4.36}, "r²SCAN binding energy of a pair 5.49 Å apart, partly with the quicker settings, eV": 0.0, "the path's highest hop that moves the guest": {"in which": "the guest moves 2.24 Å", "its top over the lowest pair, eV": {"r²SCAN": 4.31, "PBEsol": 4.1, "RPBE": 3.54, "optB86b-vdW": 4.03}}, "directions": "That barrier is for travel along [1 -1 0] or any equivalent. A vacancy that goes further than 5.7 Å from the guest wasn't tried, and might open more directions at that barrier.", "migration barrier in all three dimensions (an upper bound), eV": {"r²SCAN": 4.69, "PBEsol": 4.62, "RPBE": 4.02, "optB86b-vdW": 4.47}, "agreement": "r²SCAN, PBEsol, RPBE and optB86b-vdW put the migration barrier from 3.91 to 4.59 eV, a spread of 15% of r²SCAN's value."}, "rates": {"about": "Each is log₁₀ of a rate in s⁻¹, as ν exp(−E/kT) with that functional's energy. ν is 4.4 THz, the frequency in a sine-shaped well of the limiting hop's r²SCAN height, length and mass. That leaves out the entropy and the number of equivalent hops, which can add two or more decades, and an error of 0.1 eV is 0.75 decades at 400 °C.", "one pair's passages over the highest saddle": {"100 °C": {"r²SCAN": -49.4, "PBEsol": -48.2, "RPBE": -40.2, "optB86b-vdW": -46.4}, "400 °C": {"r²SCAN": -21.7, "PBEsol": -21.1, "RPBE": -16.6, "optB86b-vdW": -20.1}, "800 °C": {"r²SCAN": -8.9, "PBEsol": -8.5, "RPBE": -5.7, "optB86b-vdW": -7.9}}}, "the lowest form, in r²SCAN": {"form": "The guest is on a site of Ir, 0.0 Å from its centre. Empty site: Ir (5.7 Å from the guest).", "guest's nearest atoms' distances, Å": {"O": [1.97, 1.98, 2.0, 2.0, 2.0, 2.0]}, "guest's Bader charge, e": 1.6, "guest's Bader volume, Å³": 11.2, "guest's moment, μB": 0.0, "relaxation volume, Å³": -4.5, "atoms around the guest (x y z from it, Å)": "O -1.40 -1.40 -0.04; O 1.40 1.40 -0.01; O -0.87 0.86 1.58; O 0.87 -0.86 1.58; O -0.85 0.87 -1.58; O 0.87 -0.85 -1.58; Ir -0.04 -0.04 -3.14; Ir 0.00 0.00 3.15; O 1.39 -3.10 0.00; O -3.10 1.39 0.00; O 3.11 -1.38 0.00; O -1.38 3.11 0.00"}, "the highest saddle, in r²SCAN": {"on a hop in which": "an atom of Ir moves 1.73 Å", "that atom's nearest atoms' distances, Å": {"O": [1.75, 1.88, 1.93, 2.11]}, "guest's nearest atoms' distances, Å": {"O": [1.95, 1.98, 2.0, 2.01, 2.02, 2.08]}, "guest's Bader charge, e": 1.51, "guest's Bader volume, Å³": 11.3, "guest's moment, μB": 0.0, "relaxation volume, Å³": 1.3, "atoms around the guest (x y z from it, Å)": "O -1.41 -1.35 0.05; O 0.85 -0.85 -1.57; O -0.86 0.90 -1.56; O 1.41 1.43 -0.04; O 0.87 -0.80 1.64; O -0.71 1.10 1.61; Ir 0.40 2.73 0.85; Ir 0.01 0.05 -3.12; Ir 0.06 0.10 3.21; O 1.38 -3.04 0.05; O 3.12 -1.34 0.05; O -1.34 3.12 0.10; O -3.12 1.45 0.05; Ir -2.25 -2.18 -1.53"}, "path": {"about": "Energies here are r²SCAN's with the quicker settings, over form A, which is the lowest with the final ones. These hops can be repeated without end, and each round advances the guest by 3.17 Å along [1 -1 0] on average.", "forms": {"A": {"energy, eV": 0.0, "form": "The guest is on a site of Ir, 0.0 Å from its centre. Empty site: Ir (5.7 Å from the guest)."}, "B": {"energy, eV": 0.01, "form": "The guest is on a site of Ir, 0.0 Å from its centre. Empty site: Ir (4.5 Å from the guest)."}, "C": {"energy, eV": 2.95, "form": "The guest lies off the sites, 1.63 Å from the nearest. Empty sites: Ir (2.2 Å from the guest), Ir (2.2 Å from the guest)."}, "D": {"energy, eV": 4.33, "form": "The guest is on a site of Ir, 0.11 Å from its centre. Empty or shared sites: Ir (3.6 Å from the guest), Ir (4.6 Å from the guest). An atom of Ir (3.0 Å from the guest) lies off the sites, 1.81 Å from an atom of O."}, "E": {"energy, eV": 2.32, "form": "The guest is on a site of Ir, 0.05 Å from its centre. Empty or shared sites: Ir (3.5 Å from the guest), Ir (4.4 Å from the guest). An atom of Ir (3.6 Å from the guest) lies off the sites, 1.84 Å from an atom of O."}, "F": {"energy, eV": 0.22, "form": "The guest is on a site of Ir, 0.06 Å from its centre. Empty site: Ir (3.5 Å from the guest)."}}, "hops": [{"from": "B", "to": "C", "in which": "the guest moves 2.24 Å", "top, eV": 4.31}, {"from": "C", "to": "B", "in which": "the guest moves 2.24 Å", "top, eV": 4.31}, {"from": "B", "to": "D", "in which": "an atom of Ir moves 1.84 Å", "top, eV": 4.55}, {"from": "D", "to": "E", "in which": "an atom of Ir moves 1.73 Å", "top, eV": 4.6}, {"from": "E", "to": "F", "in which": "an atom of Ir moves 1.26 Å", "top, eV": 3.18}, {"from": "F", "to": "E", "in which": "an atom of Ir moves 1.26 Å", "top, eV": 3.18}, {"from": "E", "to": "D", "in which": "an atom of Ir moves 1.73 Å", "top, eV": 4.6}, {"from": "D", "to": "B", "in which": "an atom of Ir moves 1.84 Å", "top, eV": 4.55}]}, "run_times": ["r²SCAN relaxation of the perfect supercell, in our DFT code (144 atoms): 59 s on 16 vCPUs (AMD EPYC).", "r²SCAN single points at the full cutoff, on the fine mesh with a search for lower electronic states, and on the coarse mesh, in our DFT code, 2 runs (143 to 144 atoms): 539 to 2,387 s each on 32 vCPUs (AMD EPYC).", "single points in PBEsol, RPBE, optB86b-vdW, in our DFT code, 2 runs (143 to 144 atoms): 159 to 240 s each on 8 vCPUs (AMD EPYC).", "relaxations of a reference crystal or molecule in each functional, in our DFT code, 8 runs (1 to 6 atoms): 8 to 71 s each on 8 vCPUs (AMD EPYC, Intel Xeon).", "a search for forms and paths with the learned potential PET-MAD-S 1.6, which only proposes structures (143 atoms): 2,712 s on 8 vCPUs (Intel Xeon).", "a stretch of the search for the lowest path, which is many r²SCAN relaxations and elastic bands, in our DFT code, 2 runs (143 atoms): 1,842 to 2,439 s each on one H100.", "a search for forms and paths with the learned potential PET-OMat-S 1.0, which only proposes structures (143 atoms): 3,599 s on 8 vCPUs (Intel Xeon).", "r²SCAN single points at the full cutoff, on the fine mesh with a search for lower electronic states, and on the coarse mesh, in our DFT code, 7 runs (143 to 144 atoms): 53 to 195 s each on one H100.", "single points in PBEsol, RPBE, optB86b-vdW, in our DFT code, 2 runs (143 to 144 atoms): 14 to 149 s each on one H100.", "a search for single sites' forms with the learned potential PET-MAD-S 1.6, which only proposes structures, 2 runs (143 to 144 atoms): 196 to 1,328 s each on 4 vCPUs (AMD EPYC).", "r²SCAN relaxations of one site, in our DFT code, 2 runs (143 to 144 atoms): 71 to 247 s each on 8 vCPUs (AMD EPYC, AMD EPYC 9755)."]}